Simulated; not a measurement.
{"formula": "Ba2MgZnBi4", "space_group": "I-4m2", "property": "plasma frequency and Fermi velocity", "method": {"name": "r²SCAN+rVV10", "program": "The DFT code and BoltzTraP2 26.3.1", "known_error": "In our tests on 28 metals, its plasma frequencies missed the measured ones by 13% in the median and were mostly too high, most of all in the magnets Fe and FeSn, at 1.7 and 2.6 times the measured."}, "caution": "Some of these results are doubtful; see the notes after them.", "values": {"plasma_frequency_eV": null, "rms_fermi_velocity_1e5_m_per_s": null, "resistivity_times_mean_free_path_1e-16_ohm_m2": null}, "structure": {"cell": {"a": 4.62, "c": 24.539}, "sites": [["Ba", "4e", 0, 0, 0.1145], ["Mg", "2c", 0, 0.5, 0.25], ["Zn", "2d", 0, 0.5, 0.75], ["Bi", "4e", 0, 0, 0.3215], ["Bi", "4f", 0, 0.5, 0.5005]], "relaxed_in": "r²SCAN+rVV10", "starting_structure": "a calculated one from the Open Quantum Materials Database"}, "ground_state": {"method": "r²SCAN+rVV10", "program": "dft", "energy_above_hull_meV_per_atom": 4, "magnetic_order": "none"}, "notes_on_the_results": {"notes": ["The sums over the Fermi surface are at 300 K, without spin–orbit coupling. The plasma frequency is Drude's, unscreened. All electrons are taken to have one mean free path λ, which isn't calculated. Correlations that make electrons heavier are left out. The figures below failed a check, so they are only a guide, and aren't given as values.", "The plasma frequency is 4.01 eV in the ab plane and 0.29 along c, with a root mean square of 3.28. The root-mean-square velocity is 9.42 × 10⁵ m/s. On their own k-mesh, these sums have 0.15 states per eV and atom at the Fermi level.", "The resistivity times λ is 39.5 × 10⁻¹⁶ Ω m² in the ab plane and 843 along c, with a harmonic mean of 58.0.", "These figures aren't settled: between the two densest k-meshes that were used, the lowest, the middle and the highest plasma frequency differ by 0.01, 0.62 and 0.62 eV, and their root mean square by 15%.", "A check of the slopes at some points suggests that the interpolation makes the plasma frequency about 5% too low.", "The remaining notes are on the crystal's structure and ground state.", "The ground state's bands, in r²SCAN+rVV10, touch or overlap only slightly, and that functional can close a real gap."]}, "run_times": {"this_property": ["r²SCAN+rVV10 single point with band energies (8 atoms, 243 k-points, bands at 40 k-points): 22 s on 4 vCPUs (AMD EPYC).", "r²SCAN+rVV10 single point with band energies, 16 runs (8 atoms, 243 k-points): from 12 s (bands at 87 k-points) to 77 s (bands at 2,488 k-points) on 16 vCPUs (AMD EPYC), summing to 11 min.", "BoltzTraP2, band interpolation and Boltzmann transport, 5 runs (8 atoms, 5 bands): from 7 s (40 irreducible k-points) to 24 s (1,380 irreducible k-points) on 4 vCPUs (AMD EPYC), summing to 62 s.", "BoltzTraP2, band interpolation and Boltzmann transport, 2 runs (8 atoms, 5 bands): 64 s (3,675 irreducible k-points) and 8.9 min (9,951 irreducible k-points) on 32 vCPUs (AMD EPYC).", "Together these used 8.4 vCPU-hours."]}}